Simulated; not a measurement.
{"formula": "La2Ni2InAl", "space_group": "Cm", "property": "plasma frequency and Fermi velocity", "method": {"name": "r²SCAN", "program": "The DFT code and BoltzTraP2 26.3.1", "known_error": "In our tests on 28 metals, its plasma frequencies missed the measured ones by 13% in the median and were mostly too high, most of all in the magnets Fe and FeSn, at 1.7 and 2.6 times the measured."}, "notes": ["BoltzTraP2 interpolated the bands from 3643 irreducible k-points. The sums over the Fermi surface are at 300 K, without spin–orbit coupling. The plasma frequency is Drude's, unscreened. All electrons are taken to have one mean free path λ, which isn't calculated. Correlations that make electrons heavier are left out."], "values": {"plasma_frequency_eV": 2.91, "rms_fermi_velocity_1e5_m_per_s": 3.73, "resistivity_times_mean_free_path_1e-16_ohm_m2": 23.4, "lowest_plasma_frequency_eV": 2.57, "highest_plasma_frequency_eV": 3.3, "resistivity_times_mean_free_path_along_best_axis_1e-16_ohm_m2": 18.1, "resistivity_times_mean_free_path_along_worst_axis_1e-16_ohm_m2": 29.9}, "structure": {"cell": {"a": 11.682, "b": 4.44, "c": 5.161, "beta": 101.43}, "sites": [["La", "2a", 0, 0, 0], ["La", "2a", 0.252, 0, 0.6372], ["Ni", "2a", 0.3127, 0, 0.1738], ["Ni", "2a", 0.9047, 0, 0.4284], ["In", "2a", 0.5308, 0, 0.5015], ["Al", "2a", 0.715, 0, 0.1332]], "relaxed_in": "r²SCAN", "starting_structure": "a calculated one from the Open Quantum Materials Database"}, "ground_state": {"method": "r²SCAN", "program": "dft", "energy_above_hull_meV_per_atom": 17, "magnetic_order": "none"}, "notes_on_the_results": {"notes": ["The plasma frequency is 3.30 eV along b, 2.81 at 6° from the normal to the bc plane and 2.57 at 6° from c, with a root mean square of 2.91. On their own k-mesh, these sums have 0.51 states per eV and atom at the Fermi level.", "The resistivity times λ is 18.1 × 10⁻¹⁶ Ω m² along b, 25.5 at 13° from the normal to the bc plane and 29.9 at 13° from c, with a harmonic mean of 23.4."]}, "run_times": {"this_property": ["r²SCAN single point with band energies, 8 runs (6 atoms, 360 k-points): from 11 s (bands at 181 k-points) to 33 s (bands at 1,822 k-points) on 16 vCPUs (AMD EPYC), summing to 2.8 min.", "BoltzTraP2, band interpolation and Boltzmann transport, 3 runs (6 atoms, 4 bands): from 3 s (181 irreducible k-points) to 6 s (1,313 irreducible k-points) on 4 vCPUs (AMD EPYC), summing to 13 s.", "BoltzTraP2, band interpolation and Boltzmann transport (6 atoms, 4 bands, 3,643 irreducible k-points): 30 s on 32 vCPUs (AMD EPYC).", "Together these used 61 vCPU-minutes."]}}